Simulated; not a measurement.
{"formula": "ZrMnAu4", "space_group": "P4/mmm", "property": "magnetic moments under pressure", "method": {"name": "r²SCAN, from cells of slightly less and more volume with the shape and atoms relaxed, at 0 K", "program": "dft", "known_error": "In our tests of r²SCAN on three strongly magnetic metals, the net moment's fall with pressure was within 12% of the measured one in two of them, but three times too small in YFe₂, and in 29 crystals whose d ln m/d ln V was 1 or more, another meta-GGA found no magnetic order in half, and typically differed by a factor of two in the rest."}, "notes": ["The values leave out spin–orbit coupling.", "The remaining notes are on the crystal's structure and ground state.", "r²SCAN can give a metal moments that are too large, or that the real one lacks, and can choose the wrong order."], "structure": {"cell": {"a": 3.493, "c": 8.799}, "sites": [["Zr", "1a", 0, 0, 0], ["Mn", "1d", 0.5, 0.5, 0.5], ["Au", "2g", 0, 0, 0.3418], ["Au", "2h", 0.5, 0.5, 0.1734]], "relaxed_in": "r²SCAN", "starting_structure": "a calculated one from the Open Quantum Materials Database"}, "values": {"log_moment_slope_with_log_volume": 0.28, "hydrostatic_bulk_modulus_GPa": 142}, "ground_state": {"method": "r²SCAN", "program": "dft", "energy_above_hull_meV_per_atom": 31, "magnetic_order": "ferromagnetic"}, "notes_on_the_results": {"notes": ["With 2% less and more volume (steps of 0.02 in ln V), and the shape and atoms relaxed, in the same magnetic order, the pressure changes by +2.98 and −2.68 GPa, which is a bulk modulus of 142 GPa. Each 1% of volume changes a by 0.38% and c by 0.25%.", "The integral of the spin density's size, which is 0.87 μB per atom, changes by −0.58% when squeezed and by +0.56% when stretched, so d ln m/d ln V is 0.28. The net moment changes by −0.026 and +0.026 μB per formula unit."]}, "run_times": {"this_property": ["r²SCAN relaxation in a fixed cell, 5 runs (6 atoms, 784 k-points, spin-polarised): from 12 s (1 step) to 30 s (3 steps) on 16 vCPUs, summing to 98 s."]}}